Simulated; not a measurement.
{"title": "Diffusion of Ag through Ni₃Si, by Ni vacancies", "series": ["Ag in silicides, on a metal's site", "Guests in Ni₃Si, on the Ni site"], "method": "Plane-wave PAW DFT in our DFT code, in a neutral periodic cell of the ideal crystal, of fixed size, at 0 K, with no zero-point energy or spin–orbit coupling. The learned potential PET-MAD-S 1.6 proposed starting structures, and gives none of the values. r²SCAN relaxed them with quicker settings: a 2×2×2 k-mesh, a smearing of 0.2 eV, coarser grids, larger cores for a host's late metals, and plane waves that fade out around 390 eV. r²SCAN's energies are single points at those structures, on a 7×7×7 mesh (interpolated from a coarser one) with that cutoff at 510 eV and a search for lower electronic and magnetic states, and are extrapolated from a smearing of 0.1 eV to none. PBEsol, RPBE and optB86b-vdW gave single points on the coarse mesh, with spin only where r²SCAN has moments and with those structures stretched to each one's own lattice, and take r²SCAN's correction for the mesh.", "search": "The potential found 9 forms and tried 35 paths between them. r²SCAN then made 9 relaxations, screened the saddles that could matter by single points, and made 3 climbing-image elastic bands, from bent starts. No saddle's vibrations were calculated. The search allows one vacancy, within 4.5 Å of the guest, and at most one host atom on a wrong site, so it leaves out clusters of vacancies. This is diffusion through the perfect lattice, while in a real film grain boundaries are often much faster.", "definitions": "The migration barrier is the highest saddle of the lowest path found on which the guest can travel without end, over the defect's lowest form. The pair has to travel as a whole, so the vacancy must also get round the guest, or leave it and come back. A binding energy is positive where the two attract. The activation energies are the highest saddle over the lone guest on its site, with and without the cost of making the vacancy, and hold at low temperature while few guests are paired. But where a vacancy costs less than the binding energy, most guests on these sites are paired in equilibrium, so the one with equilibrium vacancies counts from the pair, and equals the migration barrier. Clusters aren't allowed for. A guest that prefers another sort of site has to pay that difference too. A removed host atom goes to a reservoir at either of two limits. Each is where the host meets that pure element (face-centred cubic Ni; diamond-cubic Si) or, if that comes first, where the other element's vacancies cost nothing. Each method has its own limits, which are named as in r²SCAN. These are outer bounds, which ignore antisites, the host's other compounds and any that the guest would form. A relaxation volume is by how much the defect would swell a free crystal, and directions are on the conventional cell's three axes.", "known_errors": "Against measurements, the main method's activation energies with equilibrium vacancies, taken at a pure element's chemical potential or midway between the two and not at these records' narrower limits, were 51% off on average (2.25 eV, and at worst 101% too high, for Mo in MoSi₂) for 10 cases in TiC, ZrC, NbC, NiAl, MoSi₂, TiSi₂, CoSi₂ and TiN, and 9 were too high. That misses our mark for the values. The other functionals erred alike. The cell's size and the search's limits explain a part. The rest, which wasn't tested, is probably that real samples are off stoichiometry, and diffuse by clusters of defects or along boundaries. So diffusion in a real film may be many decades faster. The barrier wasn't checked apart from the other terms. In tests, a final mesh 1.6 times as dense moved 9 barriers by 0.01 eV on average (0.4% of their size, and 0.03 eV at most), and 21 vacancies' formation energies by 0.03 eV on average (1.4% of their size, and 0.13 eV at most). Cells of twice the size moved 14 barriers by 0.09 eV on average (3.0% of their size, and 0.39 eV at most), and 12 vacancies' formation energies by 0.07 eV on average (2.3% of their size, and 0.29 eV at most). VASP in our DFT code's place moved 7 barriers by 0.01 eV on average (0.3% of their size, and 0.02 eV at most), and 4 vacancies' formation energies by 0.01 eV on average (0.3% of their size, and 0.02 eV at most). The search can miss a lower path or form. Of 53 routes that a test searched again, twice as hard and with other potentials, 4 ended with a saddle or a resting form over 0.1 eV lower, and 2 with one that much higher, by up to 23% of the barrier. Binding energies are less sure in proportion. The denser mesh moved 7 of them by 0.03 eV on average (9% of their size, and 0.06 eV at most), and the larger cells moved 10 by 0.04 eV (10%, and 0.14 eV at most).", "doubts": ["Some of these results are doubtful; see the notes after them."], "host": {"name": "Ni₃Si", "structure": "Cu₃Au type", "space_group": "Pm-3m (221)", "r²SCAN lattice constants, Å": [3.464, 3.464, 3.464], "r²SCAN bulk modulus, GPa": 240, "supercell": "108 sites, at least 10.39 Å from their images", "formation energy, eV per atom": {"r²SCAN": -0.43, "PBEsol": -0.53, "RPBE": -0.43, "optB86b-vdW": -0.45}, "r²SCAN mean Bader charges, e": {"Ni": -0.16, "Si": 0.47}, "r²SCAN chemical potentials, in eV from the pure elements'": {"Ni-rich": {"Ni": 0.0, "Si": -1.74}, "Si-rich": {"Ni": -0.58, "Si": 0.0}}}, "values": {"migration barrier, eV": {"r²SCAN": 1.3, "PBEsol": 1.26, "RPBE": 1.09, "optB86b-vdW": 1.14}, "vacancy's formation energy, eV": {"against pure Ni": {"r²SCAN": 1.57, "PBEsol": 1.7, "RPBE": 1.43, "optB86b-vdW": 1.56}, "Ni-rich": {"r²SCAN": 1.57, "PBEsol": 1.7, "RPBE": 1.43, "optB86b-vdW": 1.56}, "Si-rich": {"r²SCAN": 0.99, "PBEsol": 1.0, "RPBE": 0.86, "optB86b-vdW": 0.96}}, "activation energy with equilibrium vacancies, eV": {"Ni-rich": {"r²SCAN": 2.49, "PBEsol": 2.62, "RPBE": 2.18, "optB86b-vdW": 2.37}, "Si-rich": {"r²SCAN": 1.91, "PBEsol": 1.92, "RPBE": 1.61, "optB86b-vdW": 1.77}}, "binding energy of the lowest pair, eV": {"r²SCAN": 0.37, "PBEsol": 0.34, "RPBE": 0.34, "optB86b-vdW": 0.33}, "activation energy at a fixed concentration of vacancies, eV": {"r²SCAN": 0.93, "PBEsol": 0.92, "RPBE": 0.75, "optB86b-vdW": 0.81}, "r²SCAN binding energy of a pair 4.24 Å apart, partly with the quicker settings, eV": 0.01, "the path's highest hop that moves the guest": {"in which": "the guest moves 1.96 Å", "its top over the lowest pair, eV": {"r²SCAN": 0.52, "PBEsol": 0.53, "RPBE": 0.38, "optB86b-vdW": 0.43}}, "directions": "That barrier is for travel in all three dimensions.", "agreement": "r²SCAN, PBEsol, RPBE and optB86b-vdW put the migration barrier from 1.09 to 1.30 eV, a spread of 16% of r²SCAN's value."}, "rates": {"about": "Each is log₁₀ of a rate in s⁻¹, as ν exp(−E/kT) with that functional's energy. ν is 4.5 THz, the frequency in a sine-shaped well of the limiting hop's r²SCAN height, length and mass. That leaves out the entropy and the number of equivalent hops, which can add two or more decades, and an error of 0.1 eV is 0.75 decades at 400 °C.", "one pair's passages over the highest saddle": {"100 °C": {"r²SCAN": -4.9, "PBEsol": -4.4, "RPBE": -2.1, "optB86b-vdW": -2.8}, "400 °C": {"r²SCAN": 2.9, "PBEsol": 3.2, "RPBE": 4.5, "optB86b-vdW": 4.1}, "800 °C": {"r²SCAN": 6.6, "PBEsol": 6.7, "RPBE": 7.5, "optB86b-vdW": 7.3}}}, "the lowest form, in r²SCAN": {"form": "The guest is on a site of Ni, 0.25 Å from its centre. Empty site: Ni (2.2 Å from the guest).", "guest's nearest atoms' distances, Å": {"Ni": [2.48, 2.48, 2.5, 2.54, 2.57, 2.57, 2.67, 3.14], "Si": [2.49, 2.49, 2.69, 2.69]}, "guest's Bader charge, e": -0.23, "guest's Bader volume, Å³": 14.7, "guest's moment, μB": 0.0, "relaxation volume, Å³": 3.9, "atoms around the guest (x y z from it, Å)": "Ni 1.80 0.22 1.69; Ni -1.80 0.22 1.69; Si 1.88 -1.62 -0.16; Si -1.88 -1.62 -0.16; Ni 0.00 -1.56 -1.96; Ni 0.00 1.95 1.63; Ni -1.75 0.21 -1.87; Ni 1.75 0.21 -1.87; Ni 0.00 1.95 -1.83; Si 1.79 2.01 -0.11; Si -1.79 2.01 -0.11; Ni 0.00 -3.14 -0.12; Ni 0.00 0.16 3.31; Ni 3.45 0.22 -0.13; Ni -3.45 0.22 -0.13"}, "the highest saddle, in r²SCAN": {"on a hop in which": "an atom of Ni moves 2.3 Å", "that atom's nearest atoms' distances, Å": {"Si": [2.24, 2.24], "Ni": [2.32, 2.32, 2.65, 2.67, 2.76], "Ag": [2.56]}, "guest's nearest atoms' distances, Å": {"Ni": [2.48, 2.48, 2.5, 2.51, 2.53, 2.53, 2.55, 2.56], "Si": [2.58, 2.58, 2.62, 2.62]}, "guest's Bader charge, e": -0.24, "guest's Bader volume, Å³": 13.8, "guest's moment, μB": 0.0, "relaxation volume, Å³": 6.1, "atoms around the guest (x y z from it, Å)": "Ni 0.04 -1.76 -1.76; Ni 0.04 1.76 -1.76; Ni 1.76 0.00 1.77; Ni -1.78 0.00 -1.77; Ni -0.03 -1.76 1.82; Ni -0.03 1.76 1.82; Ni -1.79 0.00 1.82; Ni 2.43 0.00 -0.80; Si -1.85 -1.80 0.04; Si -1.85 1.80 0.04; Si 1.75 -1.95 0.08; Si 1.75 1.95 0.08; Ni 0.05 0.00 -3.41; Ni -0.04 -3.45 0.04; Ni -0.04 3.45 0.04; Ni -3.46 0.00 0.03"}, "path": {"about": "Energies here are r²SCAN's with the quicker settings, over form A, which is the lowest with the final ones. These hops can be repeated without end, and each round advances the guest by 2.45 Å along [0 1 -1] on average.", "forms": {"A": {"energy, eV": 0.0, "form": "The guest is on a site of Ni, 0.25 Å from its centre. Empty site: Ni (2.2 Å from the guest)."}, "B": {"energy, eV": 0.43, "form": "The guest is on a site of Ni, 0.02 Å from its centre. Empty site: Ni (3.5 Å from the guest)."}, "C": {"energy, eV": 0.37, "form": "The guest is on a site of Ni, 0.04 Å from its centre. Empty site: Ni (3.4 Å from the guest)."}}, "hops": [{"from": "A", "to": "B", "in which": "an atom of Ni moves 2.3 Å", "top, eV": 1.32}, {"from": "B", "to": "A", "in which": "an atom of Ni moves 2.3 Å", "top, eV": 1.32}, {"from": "A", "to": "C", "in which": "an atom of Ni moves 2.31 Å", "top, eV": 1.22}, {"from": "C", "to": "A", "in which": "an atom of Ni moves 2.31 Å", "top, eV": 1.22}, {"from": "A", "to": "A", "in which": "the guest moves 1.96 Å", "top, eV": 0.54}]}, "notes_on_the_results": {"doubts": ["A host atom's hop limits the path, and atoms can take wrong sites well under its top. Cycles with two host atoms on wrong sites weren't tried, so the barrier is an upper bound."]}, "run_times": ["r²SCAN relaxation of the perfect supercell, in our DFT code (108 atoms): 38 s on 16 vCPUs (AMD EPYC).", "r²SCAN single points at the full cutoff, on the fine mesh with a search for lower electronic states, and on the coarse mesh, in our DFT code, 7 runs (107 to 108 atoms): 52 to 80 s each on one H100.", "single points in PBEsol, RPBE, optB86b-vdW, in our DFT code, 4 runs (107 to 108 atoms): 10 to 50 s each on one H100.", "relaxations of a reference crystal or molecule in each functional, in our DFT code, 8 runs (1 to 8 atoms): 6 to 20 s each on 8 vCPUs (AMD EPYC).", "a search for forms and paths with the learned potential PET-MAD-S 1.6, which only proposes structures (107 atoms): 345 s on 8 vCPUs (Intel Xeon).", "a stretch of the search for the lowest path, which is many r²SCAN relaxations and elastic bands, in our DFT code (107 atoms): 61 s on one H100.", "a search for single sites' forms with the learned potential PET-MAD-S 1.6, which only proposes structures, 2 runs (107 to 108 atoms): 97 to 270 s each on 4 vCPUs (Intel Xeon).", "r²SCAN relaxations of one site, in our DFT code, 2 runs (107 to 108 atoms): 51 to 102 s each on 8 vCPUs (AMD EPYC, AMD EPYC 9755)."]}